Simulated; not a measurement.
{"formula": "SrCa2WO6", "space_group": "R3", "property": "refractive index and optical absorption", "method": {"name": "r²SCAN by independent particles, moved to HSE06's gap, without excitons, local fields, phonons or spin–orbit coupling", "program": "dft", "known_error": "In our tests on 54 crystals with direct gaps over 1.2 eV, it missed the refractive index measured below the gap by 3% on average, while Abbe numbers were about a quarter too high, and absorption near the edge was often only half the measured."}, "notes": ["If p, d or f levels of W form a band edge, spin–orbit coupling mixes them, which can brighten a weak or forbidden transition, though not one that parity forbids.", "The onsets share the error of HSE06's gap. In our tests on 35 oxides of early transition metals to which it gave over 4 eV, HSE06's gap was always wider than the measured one, mostly an edge of absorption, by 1.0 eV on average.", "Coordinates of k are in the reciprocal axes of the conventional cell.", "The remaining notes are on the crystal's structure and ground state.", "In a wide-gap oxide of Ti, V, Nb, Ta, Mo or W, the gap in r²SCAN is typically 0 to 15% below the measured edge of absorption, by our tests.", "With spin–orbit coupling a gap in r²SCAN is usually too narrow, so it needn't be nearer the real one than the gap without."], "caution": "Some of these results are doubtful; see the notes after them.", "values": {"refractive_index_at_long_wavelengths": 1.95, "electronic_permittivity": 3.81, "refractive_index_at_589_nm": 2.0, "refractive_index_at_589_nm_by_polarisation": {"across c": 2.0, "along c": 1.98}, "birefringence_at_long_wavelengths": 0.024, "birefringence_at_589_nm": 0.025, "abbe_number": 30, "onset_of_direct_absorption_at_1_per_μm_eV": 5.14, "onset_above_band_gap_eV": 0.05, "onset_of_direct_absorption_at_10_per_μm_eV": 5.17, "direct_absorption_at_589_nm_per_μm": 0, "efficiency_of_an_ideal_solar_cell_0.5_μm_thick_by_direct_absorption_percent": 0.0}, "structure": {"cell": {"a": 5.742, "c": 14.937}, "sites": [["Sr", "3a", 0, 0, 0], ["Ca", "3a", 0, 0, 0.2203], ["Ca", "3a", 0, 0, 0.7256], ["W", "3a", 0, 0, 0.5159], ["O", "9b", 0.0668, 0.3649, 0.1183], ["O", "9b", 0.0734, 0.6706, 0.2679]], "relaxed_in": "r²SCAN", "starting_structure": "a calculated one from the Alexandria database"}, "ground_state": {"method": "r²SCAN", "program": "dft", "energy_above_hull_meV_per_atom": 81, "magnetic_order": "none"}, "notes_on_the_results": {"notes": ["Every transition is moved up by 1.11 eV, which makes the least direct gap 5.14 eV, as in HSE06. The band gap in HSE06 is 5.09 eV, and without phonons nothing is absorbed between the two.", "The transition across r²SCAN's least direct gap, at a point near k = (0.39, −0.02, 0.5), is weak: its Kane energy 2|p|²/m is 0.13 eV, as a mean over polarisations (0.12 across c and 0.15 along c). No transition at that point up to 3.0 eV higher has a mean Kane energy of 1 eV. But absorption is strong just above that gap, so the transition across the least direct gap doesn't describe the edge.", "Up to 12 eV, the mean ε₂, smoothed, has peaks of 6.8 at 6.2 eV, 2.8 at 7.4 eV and 4.0 at 9.0 eV.", "Spin–orbit coupling, which is left out, narrows the least direct gap by 0.14 eV, and may move the onsets by as much."]}, "run_times": {"this_property": ["HSE06 single point with band energies (10 atoms, 50 k-points, bands at 6 k-points): 22 s on 16 vCPUs (AMD EPYC).", "r²SCAN single point with independent-particle optics, 2 runs (10 atoms, 5×5×5 k-mesh): 18 s (1 k-point for the optics, 38 empty bands) and 4.4 min (51 empty bands) on 4 vCPUs (AMD EPYC).", "Together these used 25 vCPU-minutes."]}}